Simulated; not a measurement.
{"formula": "Li2MgCrF6", "space_group": "P1", "property": "band gap", "method": {"name": "HSE06, without phonons or spin–orbit coupling", "program": "dft", "known_error": "In our tests on 44 magnetic insulators of 3d metals, HSE06 missed the measured gap, mostly an edge of absorption, by 0.7 eV on average, and was usually too wide."}, "notes": ["The least direct gap is taken within one spin.", "Excitations within a partly filled d shell can absorb light far below this gap.", "Coordinates of k are in the reciprocal axes of the conventional cell.", "The remaining notes are on the crystal's structure and ground state.", "r²SCAN+U can choose the wrong magnetic order, or give one to a crystal that really has none."], "caution": "The crystal's structure or ground state is in some doubt; see the notes after the results.", "values": {"band_gap_eV": 4.42, "gap_type": "indirect", "valence_top_at": "zone-boundary point k = (0.5, 0, 0)", "conduction_bottom_at": "zone-boundary point k = (0.5, 0.5, 0.5)", "least_direct_gap_eV": 4.46, "least_direct_gap_at": "zone-boundary point k = (0, 0.5, 0.5)", "sizes_of_the_largest_moments_within_atomic_spheres_μB": {"Cr": 3.13}}, "structure": {"cell": {"a": 4.987, "b": 5.162, "c": 5.352, "alpha": 64.52, "beta": 89.83, "gamma": 61.61}, "sites": [["Li", "1a", 0, 0, 0], ["Li", "1a", 0.4913, 0.9844, 0.51], ["Mg", "1a", 0.2762, 0.4326, 0.88], ["Cr", "1a", 0.773, 0.4326, 0.3723], ["F", "1a", 0.0337, 0.5805, 0.1413], ["F", "1a", 0.2115, 0.8849, 0.7048], ["F", "1a", 0.3382, 0.9902, 0.1601], ["F", "1a", 0.5459, 0.2573, 0.647], ["F", "1a", 0.679, 0.2514, 0.1471], ["F", "1a", 0.8819, 0.5595, 0.6465]], "relaxed_in": "r²SCAN+U (U = 1 eV on Cr)", "starting_structure": "a calculated one from the Alexandria database"}, "ground_state": {"method": "r²SCAN+U", "program": "dft", "energy_above_hull_meV_per_atom": 55, "band_gap_eV": 2.35, "magnetic_order": "ferromagnetic", "kind_of_order_is_decided_in_this_method": false}, "notes_on_the_results": {"notes": ["Both edges belong to the majority spin.", "The remaining notes are on the crystal's structure and ground state.", "The lowest calculated mixture of competing phases rests on the fitted energy of Cr, with which that metal's compounds are usually off by 0.1 eV for each of its atoms, and seldom by over 0.3. Alloys and other metal-rich compounds of Cr are left out in r²SCAN+U, and one of them might lower the mixture.", "The magnetic order is undecided, since the lowest states are too close to rank with confidence."]}, "run_times": {"this_property": ["HSE06 single point with band energies (10 atoms, 80 k-points, bands at 4 k-points, spin-polarised): 15 s on 16 vCPUs (AMD EPYC)."]}}